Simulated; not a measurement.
{"property": "capture of carriers at a defect's level", "host": "monoclinic HfO₂", "formula": "HfO2", "space_group": "P2_1/c", "defect": "Mg on a site of Hf next to a vacancy of O", "symbol": "Mg_Hf–v_O", "level": "(-1/-2)", "lies_on": "site 2 of O's 2 kinds (3 Hf at a mean 2.08 Å in the crystal)", "method": "Every value is calculated by DFT, and not measured, in our plane-wave PAW DFT code. Each is under its method's name: the screened hybrid HSE06; DD-r²SCAN, which is r²SCAN with a share of 1/ε∞ = 0.22 of unscreened exact exchange; the middle-range hybrid HISS; or plain r²SCAN, whose gap is too narrow. The cell has 144 sites, on r²SCAN's lattice, with one mean-value k-point and smooth cutoffs centred on 510 eV (HSE06 and HISS) and 540 eV (DD-r²SCAN and r²SCAN). Each charge's start came from a search of many sites, shapes and spins in r²SCAN and HSE06, on an earlier build. HSE06 relaxed those starts. To find two states that a downhill path joins, one charge's structure is then given the other charge and relaxed. Each method relaxed both states at those spins, and followed each along the line through the minima, with closed shells kept unpolarised. Lower electronic states were searched for at both minima's structures, and not at the other points. The points take a looser SCF tolerance than the default, which moved a test's energy by under 0.2 meV. Where the carrier leaves its orbital on the defect, the difference of the two curves is extended as a straight line. Levels have Kumagai and Oba's correction (Phys. Rev. B 89, 195205), and count from that method's own band edges. The ions beyond the cell are added, as a second vibration that a point charge displaces, to the relaxation energies, Huang–Rhys factors, light, barriers and cross-sections. Cross-sections follow Alkauskas, Yan and Van de Walle (Phys. Rev. B 90, 075202), on each method's anharmonic curves. All take HSE06's electron–phonon coupling with the bands within 26 meV of the edge, uncorrected for the cell's charge, and a point charge's Sommerfeld factor at HSE06's harmonic mean mass. That analysis is by our own code. There is no spin–orbit coupling, dispersion term, vibrational entropy or narrowing of the gap by vibrations.", "lab_check": {"result": "This kind missed most of the marks that were set before it was compared with measurements. Only its levels passed. The figures are HSE06's, mostly for Si, Ge and GaN, and no gate oxide or silicon nitride was checked.", "levels": "Passed in HSE06 and DD-r²SCAN, and missed in the other two. 55 of 57 were found, and missed by 0.13 eV on average (10% of the gap), and by up to 0.67. DD-r²SCAN's missed by 0.13, HISS's by 0.18 and r²SCAN's by 0.28. Differences within a host missed by 0.14 eV, which is 90% of their mean size, though those over 0.2 eV had the right sign in 93% of pairs. The only three in oxides (Ga₂O₃ and ZnO) were all about 0.4 eV too shallow (34 to 71% of their depth). HSE06's gaps of GaN and AlN are 8% too narrow, and the other hybrids' 5 to 16% too wide. Oxides' gaps may be further off.", "relaxation_energies": "Missed. 20 were too large by 0.17 eV on average (53% of the measured mean), as an offset and not a factor, and the other hybrids' were larger still. In GaN about 0.07 eV of that comes from how the measured ones are defined. Changes within a host were good to 28%, and those over 0.1 eV had the right sign in 96% of pairs. Ten phonon energies were 37% too low, largely as they leave out the ions beyond the cell.", "light": "Missed. All 16 energies were too low, by 0.45 eV on average (17%; DD-r²SCAN's missed by 12% and HISS's by 11%) and by up to 1.3 in ZnO, though changes over 0.2 eV within a host all had the right sign. Ten widths in GaN were within 11% on average, but their order was unreliable.", "cross_sections": "Missed badly. 30 of 44 got a value. The 16 that release under three times their relaxation energy were off by a median factor of 10, and by up to 10⁵. The other 14 were off by a median factor of about 6,000, and by up to 10¹⁰ or more, nearly all too low, as were all 7 at attractive centres.", "barriers": "Missed. The cross-sections' own had a value for only 11, which missed by 0.02 eV on average, or as much as their size. Of the 16 classical barriers on the curves, 8 were under 0.1 eV, and the rest were 0.12 to 2.3 eV. So a high barrier or a small cross-section here doesn't show that the real capture is slow."}, "known_error": "A random sample, of 69 levels of 25 defects, was repeated in HSE06 in a cell about twice as large, at one k-point. In gaps over 2 eV the levels moved by 0.3% of the gap on average, the relaxation energies by 1.5% of their mean and the barriers by 5% of theirs. In narrower gaps those were 1.3%, 7% and 27%, the last mostly in a few cases. Cross-sections typically moved under twofold, but at worst by over 10⁵ (in Ge). By the later, fuller set of those repeats, about one in nine distances between the minima, and one in seven Huang–Rhys factors, moved by 10% or more. Searching 26 crossings in all coordinates changed their barriers by about 20% of their mean, and lowered 5 by over 0.1 eV. In a small cell, VASP's HSE06 repeated 172 sums of the two relaxation energies to 0.3% of their mean in the wider gaps, and to 0.5% in the narrower. In one more it ended in another electronic state, and was 55% higher. A barrier that rests on an extended curve is rough. Searching 61 defects again, with three times the random moves, found a lower state at 7 of their 183 stable charges (4%).", "definitions": "Q is the mass-weighted distance along the straight line from the higher charge's minimum (x = 0) to the lower's (x = 1). A charge's relaxation energy is its energy at the other's structure above its own minimum. Its phonon energy is from the cell's curvature along Q about that minimum, and its Huang–Rhys factor counts the phonons in its relaxation. A barrier on the curves is the least classical energy at which the two states meet, with the carrier at its band's edge. Tunnelling or a crossing off the line can make a real activation energy far lower, and a repulsive centre's field adds to it. Marcus's is (released − λ)²/4λ, for the mean relaxation energy λ, where the two are within twofold. A capture is inverted if it releases more than the final charge's relaxation energy. Light's energies are vertical ones, between the level and that band's edge. They're given where they lie in the gap and both charges keep the carrier on the defect, and don't show that it glows. A width is at half height, for a Gaussian. It takes one vibration along the line for all those in the cell, and so is narrower than they would give wherever soft and stiff ones both take part. A cross-section is for direct capture by many phonons alone, into one final structure, and is the coefficient over √(3kT/m), with the density-of-states mass. It leaves out capture through excited or hydrogen-like states, other vibrations, Auger capture and light, so a real one can be far larger. The carrier is taken to be in its band, though many oxides trap holes by themselves. A host's atom between the sites, with an empty site beside it, has sometimes just swung aside by about 1 Å, with its bonds whole. A small v is a vacancy.", "notes_with_values_in_HSE06_unless_they_name_another_method": ["In this host HSE06 traps a hole with no defect, about 0.11 eV from its band's edge. So a defect binds one only by as much as its level is deeper than that.", "Some of these results are doubtful; see the notes after them."], "band_gap_eV": {"HSE06": 5.72, "DD-r²SCAN": 6.58, "HISS": 6.58, "r²SCAN": 4.59}, "level_above_valence_band_eV": {"HSE06": 5.09, "DD-r²SCAN": 5.62, "HISS": 5.78, "r²SCAN": 4.33}, "distance_between_the_minima_u½Å": {"HSE06": 2.88, "DD-r²SCAN": 2.84, "HISS": 2.9, "r²SCAN": 2.76}, "longest_move_of_an_atom_Å": {"HSE06": 0.18, "DD-r²SCAN": 0.15, "HISS": 0.16, "r²SCAN": 0.15}, "part_of_each_relaxation_energy_from_ions_beyond_the_cell_eV": 0.28, "states": [{"charge": -1, "net_spin_μB": 1, "structure_in_HSE06": "One Mg lies on a 7-fold site of Hf, with 6 O at 2.02 to 2.33 Å. A 3-fold site of O is empty, 2.24 Å from the Mg.", "relaxation_energy_eV": {"HSE06": 1.05, "DD-r²SCAN": 1.06, "HISS": 1.11, "r²SCAN": 0.96}, "phonon_energy_meV": {"HSE06": 28, "DD-r²SCAN": 29, "HISS": 29, "r²SCAN": 27}, "Huang_Rhys_factor": {"HSE06": 31.0, "DD-r²SCAN": 31.0, "HISS": 32.0, "r²SCAN": 28.0}}, {"charge": -2, "net_spin_μB": 0, "structure_in_HSE06": "One Mg lies on a 7-fold site of Hf, with 6 O at 2.02 to 2.37 Å. A 3-fold site of O is empty, 2.06 Å from the Mg.", "relaxation_energy_eV": {"HSE06": 0.93, "DD-r²SCAN": 0.95, "HISS": 1.0, "r²SCAN": 0.82}, "phonon_energy_meV": {"HSE06": 26, "DD-r²SCAN": 27, "HISS": 27, "r²SCAN": 25}, "Huang_Rhys_factor": {"HSE06": 28.0, "DD-r²SCAN": 28.0, "HISS": 30.0, "r²SCAN": 24.0}}], "electron_capture": {"reaction": "Mg_Hf–v_O(-1) + e⁻ → Mg_Hf–v_O(-2)", "centre": "repulsive", "energy_released_eV": {"HSE06": 0.63, "DD-r²SCAN": 0.96, "HISS": 0.8, "r²SCAN": 0.25}, "barrier_on_the_curves_eV": {"HSE06": 0.03, "DD-r²SCAN": 0.0, "HISS": 0.01}, "Marcus's_barrier_eV": {"HSE06": 0.03, "DD-r²SCAN": 0.0, "HISS": 0.02, "r²SCAN": 0.11}, "absorbed_light_that_frees_the_carrier_eV": {"HSE06": 1.68, "DD-r²SCAN": 2.02, "HISS": 1.91, "r²SCAN": 1.22}, "direct_multiphonon_cross_section_at_300_K_cm²": {"HSE06": 1.2e-17, "DD-r²SCAN": 3.5e-17, "HISS": 2.2e-17, "r²SCAN": 4.3e-19}, "its_range_among_the_hybrids_in_decades": 0.5, "in_HSE06": {"coupling_eV_per_u½Å": 0.013, "coupling_taken_at": "Mg_Hf–v_O(-2)", "Sommerfeld_factor_at_300_K": 0.009, "coefficient_at_300_K_cm³_per_s": 1.1e-10, "cross_section_cm²": {"150 K": 2.8e-18, "450 K": 2.3e-17}, "its_activation_energy_near_300_K_eV": 0.05}}, "hole_capture": {"reaction": "Mg_Hf–v_O(-2) + h⁺ → Mg_Hf–v_O(-1)", "centre": "attractive", "energy_released_eV": {"HSE06": 5.09, "DD-r²SCAN": 5.62, "HISS": 5.78, "r²SCAN": 4.33}, "barrier_on_the_curves_eV": {"HSE06": "over 2.5", "DD-r²SCAN": "over 2.5", "HISS": "over 2.5", "r²SCAN": "over 2.5"}, "Marcus's_barrier_eV": {"HSE06": "over 2.5", "DD-r²SCAN": "over 2.5", "HISS": "over 2.5", "r²SCAN": "over 2.5"}, "emitted_light_eV": {"HSE06": 4.04, "DD-r²SCAN": 4.56, "HISS": 4.66, "r²SCAN": 3.37}, "its_width_at_0_K_eV": {"HSE06": 0.51, "DD-r²SCAN": 0.51, "HISS": 0.52, "r²SCAN": 0.49}, "absorbed_light_that_frees_the_carrier_eV": {"DD-r²SCAN": 6.57}, "doubts_on_the_cross_section": "In HSE06 the capture releases over three times its relaxation energy, where one vibration gives far too little, and other routes usually take over. An attractive centre often captures much faster through its hydrogen-like states.", "direct_multiphonon_cross_section_at_300_K_cm²": {"HSE06": "under 1e-24", "DD-r²SCAN": "under 1e-24", "HISS": "under 1e-24", "r²SCAN": "under 1e-24"}, "in_HSE06": {"coupling_eV_per_u½Å": 0.0056, "coupling_taken_at": "Mg_Hf–v_O(-1)", "Sommerfeld_factor_at_300_K": 30.0}}, "agreement_between_methods": {"the_level_lies": {"in the gap's upper half": "HSE06, DD-r²SCAN, HISS and r²SCAN"}, "the_lower_barrier_on_the_curves_is": {"the electron's": "HSE06, DD-r²SCAN, HISS and r²SCAN"}, "the_electron's_capture_is": {"not inverted": "HSE06, HISS and r²SCAN", "inverted": "DD-r²SCAN"}, "the_hole's_capture_is": {"inverted": "HSE06, DD-r²SCAN, HISS and r²SCAN"}, "range_of_λ_among_the_hybrids_as_percent_of_its_mean": 6}, "atoms_in_HSE06": {"orbital_that_takes_the_carrier": "By Löwdin's projections at x = 0.5 and one k-point, which can make like atoms differ, it has 38% on Hf1 (mostly d), 32% on Hf2 (mostly d) and 6% on Mg1 (mostly s), and 3% on the half of the atoms that is furthest from the defect.", "bonds_and_near_distances_that_change_most_Å_from_-1_to_-2": ["Hf1–Mg1 4.149 → 3.854", "Hf2–Mg1 3.639 → 3.408", "Hf2–Hf1 3.388 → 3.203", "O3–Mg1 2.115 → 2.278", "Hf1–O12 2.220 → 2.354", "Hf2–O13 2.108 → 2.203", "Hf1–O10 2.100 → 2.196", "Hf2–O11 2.233 → 2.321", "O4–Mg1 2.126 → 2.189"], "shortest_distances_between_a_vacancy's_neighbours_Å": ["Hf–Hf 3.39 → 3.20 (3.31 in the perfect crystal)", "Hf–Mg 3.64 → 3.41 (3.41 in the perfect crystal)", "Hf–Mg 4.15 → 3.85 (3.91 in the perfect crystal)"], "columns": "atom | place at x = 0, in Å from the defect's middle | move to x = 1, in Å | moments at x = 0 and 1, in μB | Bader charges likewise", "nearest_atoms": ["Mg1 | 0.61 -0.84 -0.40 | -0.11 0.12 0.06 | 0.07 0.00 | 1.76 1.74", "O1 | -1.20 -1.72 -0.55 | -0.01 -0.04 -0.04 | 0.01 0.00 | -1.41 -1.41", "O2 | -0.23 0.09 -2.09 | 0.02 -0.06 -0.10 | 0.02 0.00 | -1.41 -1.41", "O3 | 1.69 -2.27 -1.53 | -0.01 0.00 0.01 | 0.00 0.00 | -1.43 -1.42", "Hf1 | -2.40 1.96 0.14 | 0.12 -0.07 0.03 | 0.36 0.00 | 2.39 2.15", "O4 | 1.25 -2.18 1.13 | -0.02 0.02 0.02 | 0.00 0.00 | -1.43 -1.43", "Hf2 | 0.14 1.51 2.33 | -0.03 -0.05 -0.08 | 0.28 0.00 | 2.52 2.17", "O5 | 2.21 0.46 -1.34 | -0.01 0.01 0.00 | 0.00 0.00 | -1.44 -1.44", "O6 | 1.58 0.41 1.31 | 0.12 0.01 0.05 | 0.03 0.00 | -1.46 -1.46", "O7 | -1.59 2.57 1.99 | 0.00 0.02 0.04 | 0.03 0.00 | -1.40 -1.38", "O8 | -1.05 -0.01 2.99 | 0.00 -0.01 0.04 | 0.01 0.00 | -1.38 -1.38", "O9 | -1.14 3.37 -0.60 | -0.02 0.04 0.01 | 0.01 0.00 | -1.38 -1.38", "O10 | -3.91 3.05 1.10 | 0.01 -0.01 0.01 | 0.01 0.00 | -1.40 -1.41", "O11 | 1.26 0.45 3.95 | 0.01 -0.03 0.02 | 0.01 0.00 | -1.41 -1.41", "O12 | -3.48 2.98 -1.51 | -0.01 0.01 -0.03 | 0.01 0.00 | -1.41 -1.41", "O13 | 0.78 2.97 3.71 | 0.00 0.00 -0.01 | 0.01 0.00 | -1.40 -1.41"]}, "curves_in_HSE06": {"columns": "x | Q in u½Å | the cell's energy in eV above its own minimum, of Mg_Hf–v_O(-1) | of Mg_Hf–v_O(-2). Brackets mark a point that the curve leaves out, as one charge's electrons are changing their state there or before it, and a dash one that wasn't obtained.", "points": ["-1.79 | -5.16 | 2.396 | –", "-1.31 | -3.79 | 1.399 | (2.635)", "-0.87 | -2.50 | 0.604 | (1.945)", "-0.42 | -1.22 | 0.143 | 1.244", "0.00 | 0.00 | 0.000 | 0.645", "0.25 | 0.72 | 0.048 | 0.370", "0.50 | 1.44 | 0.194 | 0.167", "0.75 | 2.16 | 0.435 | 0.042", "1.00 | 2.88 | 0.770 | 0.000", "1.46 | 4.20 | 1.625 | 0.146", "1.92 | 5.53 | 2.817 | 0.609", "2.38 | 6.87 | 4.335 | 1.409", "2.86 | 8.25 | 6.240 | 2.611"]}, "host_crystal": {"primitive_cell_Å": ["5.1136 0.0000 -0.0068", "0.0000 5.1816 0.0000", "-0.8647 0.0000 5.2237"], "supercell_matrix": [[-1, 2, -1], [1, 2, 1], [2, -1, -1]], "nearest_image_Å": 12.4, "means_over_directions_in_r²SCAN": {"optical_permittivity": 4.55, "static_permittivity": 17.6, "mean_longitudinal_optical_phonon_meV": 83}, "masses_of_one_band_and_valley_in_HSE06": {"electron": {"density_of_states": 1.6, "harmonic_mean": 1.3}, "hole": {"density_of_states": 3.1, "harmonic_mean": 2.7}}}, "notes_on_the_results": {"notes_with_values_in_HSE06_unless_they_name_another_method": ["This Mg_Hf–v_O(-2) lies 0.10 eV above the lowest that was found at that charge, which lies on site 1 of O's 2 kinds (4 Hf at a mean 2.20 Å in the crystal). The level between the two charges' lowest states, which needs a change of site, is at 4.99 eV from the valence band's edge."]}, "run_times": ["HSE06 relaxation and search for lower electronic states in our DFT code, 4 runs (143 atoms): 29 to 34 s each on one H100.", "HSE06 in our DFT code: both charges' relaxations, the points of both curves, and the searches for lower electronic states (143 atoms): 324 s on one H100.", "HSE06 relaxation of the perfect supercell, and band edges in the primitive cell, in our DFT code (144 atoms): 19 s on one H200.", "HSE06 electron–phonon couplings with the band edges in our DFT code (143 atoms): 163 s on one H100.", "DD-r²SCAN in our DFT code: both charges' relaxations, the points of both curves, and the searches for lower electronic states (143 atoms): 319 s on one H100.", "DD-r²SCAN relaxation of the perfect supercell, and band edges in the primitive cell, in our DFT code (144 atoms): 17 s on one H200.", "HISS in our DFT code: both charges' relaxations, the points of both curves, and the searches for lower electronic states (143 atoms): 292 s on one H100.", "HISS relaxation of the perfect supercell, and band edges in the primitive cell, in our DFT code (144 atoms): 49 s on one H200.", "r²SCAN in our DFT code: both charges' relaxations, the points of both curves, and the searches for lower electronic states (143 atoms): 1,647 s on 32 vCPUs (AMD EPYC 9755).", "r²SCAN relaxation of the perfect supercell, and band edges in the primitive cell, in our DFT code (144 atoms): 20 s on 32 vCPUs (AMD EPYC)."]}